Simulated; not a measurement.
{"property": "formation energy and charge levels of a defect in a 2D semiconductor or insulator", "host": "monolayer ZrSe₂ (1T)", "formula": "ZrSe2", "defect": "Sn on a site of Se", "symbol": "Sn_Se", "series": ["Atoms on a site of Se, in monolayer ZrSe₂, with what is put in changing", "Monolayers with Sn on the site of an anion, with the host changing"], "method": "Plane-wave PAW DFT in our DFT code, on a free-standing monolayer that repeats only in its plane, with no symmetry and no vibrations. r²SCAN+rVV10 made 89 rough relaxations in a cell of 36 sites at one k-point, from different sites, remade bonds, random moves and net spins, and from the lowest neutral shapes among 120 relaxations in a learned potential. The search had no starts from the learned potential PET-MAD. In 3,051 other cases its starts gave a neutral form over 0.1 eV (4% of a typical gap) below the other first starts' in 1.0%, and such a form of another defect in 2.4%. That test covered only neutral states. r²SCAN+rVV10 relaxed the lowest few at each charge in the main cell of 108 sites at Γ, and HSE06, which has no dispersion here, relaxed the lowest few of those, and each charge's shape at the next. r²SCAN+rVV10 also tried HSE06's lowest. rev-vdW-DF2 relaxed only r²SCAN+rVV10's lowest, or failing that HSE06's. Each of these three functionals has its own lattice, which is held. Forces were brought under 0.025 eV/Å. The charges from −2 to +2 were tried. The screened hybrid is a single point on HSE06's structure. It is r²SCAN with a share of exact exchange that follows the sheet's calculated screening, from 7% at short range to 100% at long range. Spin–orbit coupling is only in the values that name it, which are single points with any moment along the normal. Each listed charge's lowest state in the main cell was tested by our DFT code's search for lower electronic states. A charged cell is corrected to a lone defect by our own form of the dielectric-slab correction (after Komsa and others, Phys. Rev. X 4, 031044), with r²SCAN+rVV10's static polarisabilities and the far atoms' potentials.", "lab_check_and_known_error": "This kind missed its lab check for levels, sites and ionisation energies, and passed it for the type of doping. The levels were measured by tunnelling in Mo and W dichalcogenides on substrates, while these sheets are free, and are themselves uncertain by 0.1 to 0.35 eV. With spin–orbit shifts added, HSE06's one-electron levels missed 21 measured depths by 0.30 eV on average (14% of the gap, against a mark of 10%), mostly by being shallower, and ordered 87% of clearly different pairs rightly. Its charge transition levels missed 12 by 0.29 eV (15%), the screened hybrid's by 0.27 (14%), and both ordered only 55% rightly. HSE06 had the measured type of doping in 24 of 26 cases, and the site, shape or spin in 10 of 14, some of them measured on thicker crystals, and two hosts' ionisation energies missed by 3% on average. Before doubtful measurements were set aside those were 25 of 29, 10 of 15 and, for three hosts, 6%. No formation energy was checked against a measurement. In r²SCAN+rVV10, and mostly in Mo and W dichalcogenides, a cell about twice as large moved formation energies and levels by 0.02 eV on average (under 1% of the mean energy or gap), though a shallow carrier's can move by 0.2. In that functional VASP repeated 49 formation energies to 0.02 eV on average (0.7% of their mean size), and 99 levels to under 0.01 eV (0.3% of the gap). In 59 cases from across this kind, a search with three times the starts found an HSE06 state that was over 0.1 eV lower (4% of a typical gap) at 10 of 195 charges, by up to 0.85 eV, though at none in a Mo or W dichalcogenide.", "definitions": "A defect counts as named while its guests stay near their sites and no other atom leaves its own by most of a bond. Other defects of the same atoms, such as swaps, weren't searched in full. Charge transition levels are thermodynamic, between the lowest shapes and spins found at each charge, and include the weakly screened energy of charging a sheet in vacuum. Of the band gaps, only the screened hybrid's and G₀W₀'s have that energy too, so a level just beyond another method's edge (a negative depth) can be inside a free sheet's gap. The screened hybrid's depths can be a few tenths of an eV too large, as its gap is mostly wider than G₀W₀'s and lacks spin–orbit coupling. A substrate or a dielectric would narrow the gap, and make donors and acceptors shallower. A carrier spreads over the cell if its mean weight on the outer half of the atoms is over 60% of that on all. A charge that is only such a carrier isn't counted, and a method that doesn't hold a charge has no value for its levels. A defect that is positive at mid-gap acts as a donor, and one that is negative as an acceptor, while a neutral one may still be a deep trap. There two charges are given where a level lies within 0.1 eV, and a neutral defect's spread carrier counts as given up. The screening length is 2π times the in-plane polarisability. One-electron levels are Kohn–Sham eigenvalues above that method's valence band, aligned by the far atoms with no charge correction. They're among the ten bands on either side of the last filled one, less those that spread over the cell. Without spin or spin–orbit coupling each holds two electrons. HSE06's solid reservoirs have r²SCAN+rVV10's cells, which are scaled to its own minimum unless they hold layers, chains or molecules. In a limit that is rich in one of the host's elements, the monolayer sets the other's, and no further compound is considered. A method in which the monolayer is unstable against its elements has no such limits. Heights count from the bent sheet, and nearest atoms are in Å from the defect's middle, with z along the normal. Moments are Hirshfeld's. A small v is a vacancy.", "notes": ["Sn_Se(0) has another spin within 0.05 eV in HSE06, so its spin is undecided.", "The charge +3 wasn't tried, and may be stable too."], "host_values": {"lattice_constants_Å": {"HSE06": [3.792], "r²SCAN+rVV10": [3.793], "rev-vdW-DF2": [3.777]}, "bonds_in_HSE06_Å": {"Zr–Se": [2.69]}, "band_gap_eV": {"HSE06": 1.21, "screened hybrid": 1.82, "r²SCAN+rVV10": 0.84, "rev-vdW-DF2": 0.46, "r²SCAN+rVV10 with spin–orbit coupling": 0.69, "G₀W₀ from r²SCAN, on HSE06's structure": 1.74}, "valence_band_from_the_vacuum_eV": {"HSE06": -6.18, "screened hybrid": -6.5, "r²SCAN+rVV10": -5.99, "rev-vdW-DF2": -5.76, "r²SCAN+rVV10 with spin–orbit coupling": -5.83}, "static_screening_length_in_r²SCAN+rVV10_Å": 169.1, "carriers_trapped_by_the_perfect_sheet": {"about": "In the same cells and methods, the sheet with no defect was searched for a pair of holes or of electrons that traps itself, from joined atoms and broken bonds, and in HSE06 for a single carrier, from a few distortions. A positive depth means that they are lower trapped than in the band, and a negative one that the state is metastable. No barrier to trapping was calculated, and none of this was checked against a measurement.", "states": [{"carriers": "two holes", "structure_in_HSE06": "Of the host's atoms, these have drawn together: Se–Se from 3.79 to 2.39 Å. Of the host's atoms, these have drawn apart: Se–Zr from 2.69 to 3.69 Å (×2). The sheet bends by 0.3 Å across the cell.", "transition": "(+2/0)", "above_the_valence_band_eV": {"HSE06": -0.48, "screened hybrid": -0.25, "r²SCAN+rVV10": -0.73}}]}, "formation_energy_eV_per_formula_unit": {"HSE06": -4.71, "r²SCAN+rVV10": -4.49, "rev-vdW-DF2": -3.9}}, "formation_energy_when_neutral_eV": {"caution": "Some of these results are doubtful; see the notes after them.", "from α-Sn and solid Se (P3_121)": {"HSE06": 3.5, "r²SCAN+rVV10": 3.31, "rev-vdW-DF2": 2.46}, "on the two limits": "They are lower bounds, since a guest's own compounds with the host's elements may form first, which can raise them by several eV.", "Zr-rich, with Sn from α-Sn": {"HSE06": 1.15, "r²SCAN+rVV10": 1.07, "rev-vdW-DF2": 0.51}, "Se-rich, with Sn from α-Sn": {"HSE06": 3.5, "r²SCAN+rVV10": 3.31, "rev-vdW-DF2": 2.46}, "notes_on_the_results": {"caution": ["A carrier spreads over the cell, so this value depends on the cell's size. In r²SCAN+rVV10 it moves by +0.28 eV from Γ to the zone's boundary."]}}, "charge_with_the_Fermi_level_at_mid_gap": {"HSE06": "+2", "screened hybrid": "+2", "r²SCAN+rVV10": "+2 or +1", "rev-vdW-DF2": "+1"}, "charges_stable_within_the_gap": {"HSE06": [2, 1, 0], "screened hybrid": [2, 1, 0]}, "charge_transition_levels": [{"transition": "(+2/+1)", "caution": "Some of these results are doubtful; see the notes after them.", "from_the_vacuum_eV": {"HSE06": -5.4, "screened hybrid": -5.42, "r²SCAN+rVV10": -5.54, "rev-vdW-DF2": -5.69, "r²SCAN+rVV10 with spin–orbit coupling": -5.54}, "above_the_valence_band_eV": {"HSE06": 0.78, "screened hybrid": 1.07, "r²SCAN+rVV10": 0.45, "rev-vdW-DF2": 0.07, "r²SCAN+rVV10 with spin–orbit coupling": 0.3}, "below_the_conduction_band_eV": {"HSE06": 0.43, "screened hybrid": 0.75, "r²SCAN+rVV10": 0.39, "rev-vdW-DF2": 0.38, "r²SCAN+rVV10 with spin–orbit coupling": 0.39}, "notes_on_the_results": {"caution": ["A carrier spreads over the cell, so this is a shallow, band-like level whose depth is mostly set by the cell's size, above all in the screened hybrid. In r²SCAN+rVV10 it moves by +0.04 eV from Γ to the zone's boundary."]}}, {"transition": "(+1/0)", "caution": "Some of these results are doubtful; see the notes after them.", "from_the_vacuum_eV": {"HSE06": -5.16, "screened hybrid": -5.19, "r²SCAN+rVV10": -5.3, "rev-vdW-DF2": -5.45, "r²SCAN+rVV10 with spin–orbit coupling": -5.3}, "above_the_valence_band_eV": {"HSE06": 1.02, "screened hybrid": 1.31, "r²SCAN+rVV10": 0.68, "rev-vdW-DF2": 0.31, "r²SCAN+rVV10 with spin–orbit coupling": 0.53}, "below_the_conduction_band_eV": {"HSE06": 0.19, "screened hybrid": 0.52, "r²SCAN+rVV10": 0.16, "rev-vdW-DF2": 0.15, "r²SCAN+rVV10 with spin–orbit coupling": 0.16}, "notes_on_the_results": {"caution": ["A carrier spreads over the cell, so this is a shallow, band-like level whose depth is mostly set by the cell's size, above all in the screened hybrid. In r²SCAN+rVV10 it moves by +0.03 eV from Γ to the zone's boundary."]}}, {"transition": "(0/-1)", "caution": "Some of these results are doubtful; see the notes after them.", "from_the_vacuum_eV": {"HSE06": -4.44, "screened hybrid": -4.62, "r²SCAN+rVV10": -4.41, "r²SCAN+rVV10 with spin–orbit coupling": -4.43}, "above_the_valence_band_eV": {"HSE06": 1.74, "screened hybrid": 1.88, "r²SCAN+rVV10": 1.58, "r²SCAN+rVV10 with spin–orbit coupling": 1.4}, "below_the_conduction_band_eV": {"HSE06": -0.53, "screened hybrid": -0.05, "r²SCAN+rVV10": -0.74, "r²SCAN+rVV10 with spin–orbit coupling": -0.71}, "notes_on_the_results": {"caution": ["A carrier spreads over the cell at one of the two charges, so this value depends on the cell's size. In r²SCAN+rVV10 it moves by -0.33 eV from Γ to the zone's boundary. At the charge -1 the carrier is lower when spread over the cell in r²SCAN+rVV10, where a higher state that holds it is counted. In HSE06 the charge -1 is never the lowest (negative U)."]}}, {"transition": "(-1/-2)", "caution": "Some of these results are doubtful; see the notes after them.", "from_the_vacuum_eV": {"HSE06": -4.69, "screened hybrid": -4.73, "r²SCAN+rVV10": -4.73, "r²SCAN+rVV10 with spin–orbit coupling": -4.73}, "above_the_valence_band_eV": {"HSE06": 1.49, "screened hybrid": 1.77, "r²SCAN+rVV10": 1.25, "r²SCAN+rVV10 with spin–orbit coupling": 1.1}, "below_the_conduction_band_eV": {"HSE06": -0.28, "screened hybrid": 0.05, "r²SCAN+rVV10": -0.41, "r²SCAN+rVV10 with spin–orbit coupling": -0.41}, "notes_on_the_results": {"caution": ["At the charge -1 the carrier is lower when spread over the cell in r²SCAN+rVV10, where a higher state that holds it is counted. In HSE06 the charge -1 is never the lowest (negative U)."]}}, {"transition": "(0/-2)", "caution": "Some of these results are doubtful; see the notes after them.", "from_the_vacuum_eV": {"HSE06": -4.57, "screened hybrid": -4.67, "r²SCAN+rVV10": -4.57, "r²SCAN+rVV10 with spin–orbit coupling": -4.58}, "above_the_valence_band_eV": {"HSE06": 1.61, "screened hybrid": 1.82, "r²SCAN+rVV10": 1.42, "r²SCAN+rVV10 with spin–orbit coupling": 1.25}, "below_the_conduction_band_eV": {"HSE06": -0.41, "screened hybrid": 0.0, "r²SCAN+rVV10": -0.58, "r²SCAN+rVV10 with spin–orbit coupling": -0.56}, "notes_on_the_results": {"caution": ["A carrier spreads over the cell at one of the two charges, so this value depends on the cell's size. In r²SCAN+rVV10 it moves by -0.16 eV from Γ to the zone's boundary."]}}], "agreement_of_the_methods": "HSE06, r²SCAN+rVV10 and rev-vdW-DF2 agree on the sign of the formation energy from the elements, and span 1.04 eV, or 30% of the largest. HSE06, screened hybrid, r²SCAN+rVV10 and rev-vdW-DF2 disagree on its charge at mid-gap, though a level lies close to there. From the vacuum, the 4 functionals' (+2/+1) levels span 0.29 eV, or 24% of HSE06's gap. From the vacuum, the 4 functionals' (+1/0) levels span 0.29 eV, or 24% of HSE06's gap. From the vacuum, the 3 functionals' (0/-1) levels span 0.21 eV, or 17% of HSE06's gap. From the vacuum, the 3 functionals' (-1/-2) levels span 0.04 eV, or 3% of HSE06's gap. From the vacuum, the 3 functionals' (0/-2) levels span 0.10 eV, or 8% of HSE06's gap.", "states": [{"charge": 2, "method": "HSE06", "net_spin_μB": 0, "structure": "One Sn lies 0.84 Å outwards and 1.16 Å sideways from a site of Se, with 2 Se at 2.80 Å and 2 Zr at 3.38 Å. From it, that site's other neighbours are 1 Zr at 4.41 Å. The sheet bends by 0.4 Å across the cell.", "Bader_charges_e": ["Sn +0.39"], "one_electron_levels_in_the_gap_eV": {"HSE06": ["0.28: filled, 39% on Sn, 34% on Zr, 27% on Se"], "r²SCAN+rVV10 with spin–orbit coupling": ["0.08 (×2): filled"]}, "charge_correction_eV": 1.69, "nearest_atoms": ["Sn 0.00 0.58 2.06", "Se 1.80 2.56 1.22", "Se -1.80 2.56 1.23", "Zr 0.00 -3.01 -0.50", "Zr -2.00 0.58 -0.66", "Zr 1.99 0.58 -0.67", "Se -3.56 -0.53 1.22", "Se 3.55 -0.52 1.21", "Se 1.79 -3.74 1.29", "Se -1.80 -3.74 1.29", "Zr 0.00 3.85 -0.38", "Se -1.88 -1.72 -1.90", "Se 1.87 -1.72 -1.91"], "next_states_found": [{"higher_by_eV": {"HSE06": 0.03}, "net_spin_μB": 0, "structure": "One Sn lies 0.80 Å outwards and 1.08 Å sideways from a site of Se, with 2 Se at 2.81 Å and 1 Zr at 3.14 Å. From it, that site's other neighbours are 2 Zr at 3.96 Å. The sheet bends by 0.5 Å across the cell."}]}, {"charge": 1, "method": "HSE06", "net_spin_μB": 1, "structure": "One Sn lies 0.82 Å outwards and 1.16 Å sideways from a site of Se, with 2 Se at 2.80 Å and 2 Zr at 3.35 Å. From it, that site's other neighbours are 1 Zr at 4.39 Å. The sheet bends by 0.4 Å across the cell.", "Bader_charges_e": ["Sn +0.35"], "electrons_spread_over_the_cell": 1, "one_electron_levels_in_the_gap_eV": {"HSE06": ["0.23: up, filled, 39% on Sn, 33% on Zr, 28% on Se", "0.23: down, filled, 40% on Sn, 32% on Zr, 28% on Se"], "r²SCAN+rVV10 with spin–orbit coupling": ["0.04 (×2): filled"]}, "charge_correction_eV": 0.46, "nearest_atoms": ["Sn 0.00 0.58 2.05", "Se -1.80 2.57 1.25", "Se 1.80 2.57 1.25", "Zr 0.00 -3.01 -0.47", "Zr 2.00 0.59 -0.64", "Zr -2.00 0.59 -0.64", "Se 3.56 -0.52 1.23", "Se -3.56 -0.52 1.23", "Se -1.80 -3.75 1.31", "Se 1.80 -3.75 1.31", "Zr 0.00 3.86 -0.37", "Se 1.87 -1.72 -1.88", "Se -1.87 -1.72 -1.88"], "next_states_found": [{"higher_by_eV": {"HSE06": 0.04}, "net_spin_μB": 1, "structure": "One Sn lies 0.79 Å outwards and 1.07 Å sideways from a site of Se, with 2 Se at 2.81 Å and 1 Zr at 3.13 Å. From it, that site's other neighbours are 2 Zr at 3.95 Å. The sheet bends by 0.4 Å across the cell."}]}, {"charge": 0, "method": "HSE06", "net_spin_μB": 2, "structure": "One Sn lies 0.80 Å outwards and 1.16 Å sideways from a site of Se, with 2 Se at 2.80 Å and 2 Zr at 3.33 Å. From it, that site's other neighbours are 1 Zr at 4.38 Å. The sheet bends by 0.3 Å across the cell.", "largest_moments_μB": ["Zr 0.06", "Zr 0.06", "Zr 0.06", "Zr 0.06", "Zr 0.06", "Zr 0.06", "Zr 0.05"], "Bader_charges_e": ["Sn +0.31"], "electrons_spread_over_the_cell": 2, "one_electron_levels_in_the_gap_eV": {"HSE06": ["0.18: up, filled, 40% on Sn, 32% on Zr, 28% on Se", "0.19: down, filled, 41% on Sn, 31% on Zr, 28% on Se"], "r²SCAN+rVV10 with spin–orbit coupling": ["0.00: filled"]}, "nearest_atoms": ["Sn 0.00 0.58 2.05", "Se 1.81 2.57 1.27", "Se -1.81 2.57 1.27", "Zr 0.00 -3.01 -0.46", "Zr -2.00 0.59 -0.61", "Zr 2.00 0.59 -0.62", "Se 3.56 -0.52 1.25", "Se -3.57 -0.52 1.25", "Se 1.80 -3.75 1.32", "Se -1.81 -3.75 1.32", "Zr 0.00 3.86 -0.34", "Se -1.87 -1.71 -1.87", "Se 1.87 -1.72 -1.87"], "next_states_found": [{"higher_by_eV": {"HSE06": 0.02}, "net_spin_μB": 0, "structure": "One Sn lies 0.80 Å outwards and 1.17 Å sideways from a site of Se, with 2 Se at 2.80 Å and 2 Zr at 3.33 Å. From it, that site's other neighbours are 1 Zr at 4.40 Å. The sheet bends by 0.3 Å across the cell."}, {"higher_by_eV": {"HSE06": 0.42}, "net_spin_μB": 2, "structure": "One Sn lies 0.58 Å outwards from a site of Se, with 3 Zr at 3.04, 3.23 and 3.27 Å. The sheet bends by 0.2 Å across the cell."}]}, {"charge": -1, "method": "HSE06", "net_spin_μB": 1, "structure": "One Sn lies 0.47 Å outwards and 0.06 Å sideways from a site of Se, with 3 Zr at 2.85 and 3.02 (×2) Å.", "largest_moments_μB": ["Sn 0.48", "Zr 0.22"], "Bader_charges_e": ["Sn -0.55"], "one_electron_levels_in_the_gap_eV": {"HSE06": ["0.28: up, filled, 46% on Sn, 28% on Zr, 26% on Se", "0.53: up, filled, 38% on Se, 33% on Zr, 29% on Sn", "0.66: up, filled, 39% on Zr, 34% on Se, 26% on Sn", "0.48: down, filled, 38% on Sn, 35% on Zr, 28% on Se", "0.78: down, filled, 42% on Zr, 32% on Se, 26% on Sn"], "r²SCAN+rVV10 with spin–orbit coupling": ["0.09: filled", "0.18: filled", "0.34: filled", "0.48: filled", "0.55: filled"]}, "charge_correction_eV": 0.41, "nearest_atoms": ["Sn 0.00 0.00 1.98", "Zr 0.00 -2.10 0.06", "Zr 1.89 1.01 -0.15", "Zr -1.91 1.01 -0.15", "Se 1.86 3.16 1.50", "Se -1.87 3.17 1.50", "Se -1.94 -3.31 1.59", "Se 1.93 -3.31 1.59", "Se -3.81 -0.04 1.52", "Se 3.81 -0.04 1.52", "Se -1.92 -1.20 -1.61", "Se 1.91 -1.21 -1.61", "Se -0.01 2.16 -1.67"]}, {"charge": -2, "method": "HSE06", "net_spin_μB": 0, "structure": "One Sn lies 0.39 Å outwards from a site of Se, with 3 Zr at 2.83 Å.", "Bader_charges_e": ["Sn -0.82"], "one_electron_levels_in_the_gap_eV": {"HSE06": ["0.46: filled, 38% on Zr, 35% on Sn, 27% on Se", "0.69 (×2): filled, 41% on Zr, 30% on Sn, 29% on Se"], "r²SCAN+rVV10 with spin–orbit coupling": ["0.19 (×2): filled", "0.42 (×2): filled", "0.53 (×2): filled"]}, "charge_correction_eV": 1.64, "nearest_atoms": ["Sn 0.00 0.00 2.04", "Zr -0.01 -2.11 0.16", "Zr -1.84 1.06 0.16", "Zr 1.82 1.06 0.15", "Se -1.92 -1.10 -1.46", "Se 1.90 -1.11 -1.46", "Se -0.01 2.21 -1.46", "Se 1.94 -3.33 1.66", "Se -1.92 3.35 1.66", "Se -3.86 -0.02 1.66", "Se 1.91 3.35 1.65", "Se 3.86 -0.02 1.65", "Se -1.95 -3.34 1.66"]}], "lowest_neutral_shapes_of_the_search": [{"method": "r²SCAN+rVV10, roughly, in the small cell", "above_the_lowest_eV": 0.0, "net_spin_μB": 0, "structure": "One Sn lies 0.71 Å outwards and 1.11 Å sideways from a site of Se, with 2 Se at 2.81 and 2.91 Å and 2 Zr at 3.19 and 3.23 Å. From it, that site's other neighbours are 1 Zr at 4.25 Å."}, {"method": "r²SCAN+rVV10, roughly, in the small cell", "above_the_lowest_eV": 0.11, "net_spin_μB": 0, "structure": "One Sn lies 0.77 Å outwards and 1.04 Å sideways from a site of Se, with 2 Se at 2.84 Å and 1 Zr at 3.07 Å. From it, that site's other neighbours are 2 Zr at 3.87 Å."}], "run_times": ["r²SCAN+rVV10 single point in our DFT code (36 atoms): 15 s on 4 vCPUs (AMD EPYC).", "r²SCAN+rVV10 rough relaxations of the search, up to eight in turn, in our DFT code, 23 runs (36 atoms): 40 to 752 s each on 4 vCPUs (AMD EPYC 9755).", "relaxations with a learned potential, and not DFT (36 atoms): 3 s on one shared H100.", "r²SCAN+rVV10 single point in our DFT code, 7 runs (108 atoms): 42 to 283 s each on 16 vCPUs (AMD EPYC, AMD EPYC 9755).", "r²SCAN+rVV10 relaxation in our DFT code, 14 runs (108 atoms): 176 to 785 s each on 16 vCPUs (AMD EPYC 9755, Intel Xeon 6975P-C).", "HSE06 single point in our DFT code (108 atoms): 16 s on one H200.", "HSE06 relaxation in our DFT code, 13 runs (108 atoms): 15 to 48 s each on one H100.", "HSE06 search for a lower electronic state in our DFT code, 8 runs (108 atoms): 49 to 182 s each on one H100.", "r²SCAN+rVV10 search for a lower electronic state in our DFT code, 9 runs (108 atoms): 513 to 4,139 s each on 16 vCPUs (AMD EPYC 9755, Intel Xeon 6975P-C).", "screened hybrid single point in our DFT code (108 atoms): 32 s on one H200.", "screened hybrid single point with a search for a lower electronic state in our DFT code, 5 runs (108 atoms): 57 to 186 s each on one H100.", "rev-vdW-DF2 single point in our DFT code (108 atoms): 57 s on 16 vCPUs (AMD EPYC).", "rev-vdW-DF2 relaxation with a search for a lower electronic state in our DFT code, 5 runs (108 atoms): 163 to 1,399 s each on 16 vCPUs (AMD EPYC 9755).", "r²SCAN+rVV10 spin–orbit single point in our DFT code (108 atoms): 15 s on one H200.", "r²SCAN+rVV10 spin–orbit single point with a search for a lower electronic state in our DFT code, 5 runs (108 atoms): 24 to 51 s each on one H100."]}